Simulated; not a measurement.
{"formula": "C18H26CuN4O4S2", "space_group": "P-1", "property": "effective masses", "method": {"name": "r²SCAN+rVV10 without spin–orbit coupling or phonons, as the bare bands' conductivity masses, averaged over each edge's carriers at 300 K", "program": "The DFT code and BoltzTraP2 26.3.1"}, "notes": ["A carrier's mass is the harmonic mean over directions.", "The distance to the next band is the least at one k-point, among the states within 0.1 eV of the edge.", "A density-of-states mass is that of one band with both spins which would hold as many carriers.", "The moments are held in their order, which a real crystal may have lost at 300 K. Another order, even of nearly the same energy, can halve or double a heavy mass.", "Values are capped at 50 mₑ. A heavier mass is only rough, and the interpolation's noise can make it far too light.", "Coordinates of k are in the reciprocal axes of the conventional cell.", "The remaining notes are on the crystal's structure and ground state.", "Without a U, the gap in r²SCAN+rVV10 of a compound with moments on an open d shell can be several times too narrow.", "r²SCAN+rVV10 can choose the wrong magnetic order, or give one to a crystal that really has none."], "caution": "Some of these results are doubtful; see the notes after them.", "structure": {"cell": {"a": 5.476, "b": 7.681, "c": 12.61, "alpha": 75.69, "beta": 86.37, "gamma": 70.91}, "sites": [["N", "2i", 0.1051, 0.7937, 0.921], ["N", "2i", 0.2547, 0.0944, 0.8984], ["H", "2i", 0.0339, 0.269, 0.0749], ["H", "2i", -0.0179, 0.982, 0.7706], ["H", "2i", 0.0653, 0.2001, 0.5988], ["H", "2i", 0.1662, 0.4979, 0.1614], ["H", "2i", 0.3676, 0.1687, 0.5344], ["H", "2i", 0.2663, 0.6904, 0.9583], ["H", "2i", 0.2401, 0.7742, 0.7605], ["H", "2i", 0.1871, 0.0196, 0.5273], ["H", "2i", 0.3827, 0.2637, 0.3283], ["H", "2i", 0.3337, 0.6256, 0.5036], ["H", "2i", 0.3791, 0.0668, 0.7373], ["H", "2i", 0.4449, 0.6042, 0.3269], ["H", "2i", 0.4566, 0.125, 0.1551], ["Cu", "1a", 0, 0, 0], ["C", "2i", 0.0395, 0.303, 0.4242], ["C", "2i", 0.056, 0.4687, 0.2343], ["C", "2i", 0.1717, 0.1658, 0.5265], ["C", "2i", 0.1768, 0.3381, 0.3283], ["C", "2i", 0.1628, 0.8798, 0.8088], ["C", "2i", 0.2088, 0.4358, 0.7653], ["C", "2i", 0.2246, 0.5997, 0.5773], ["C", "2i", 0.3542, 0.98, 0.8178], ["C", "2i", 0.3491, 0.4699, 0.6712], ["O", "2i", 0.2914, 0.3523, 0.9758], ["O", "2i", 0.361, 0.789, 0.1419], ["S", "2i", 0.3652, 0.2627, 0.8842]], "relaxed_in": "r²SCAN+rVV10", "starting_structure": "a measured one from the Crystallography Open Database"}, "values": {"electron_mass_mₑ": "over 50", "electron_masses_by_direction_mₑ": {"at 22° from a": "over 50", "at 7° from [1−11]": "over 50", "at 26° from [1−10]": "over 50"}, "electron_density_of_states_mass_mₑ": 12, "effective_density_of_conduction_states_at_300_K_per_cm3": 1e+21, "conduction_bottom_at": "Γ", "distance_to_the_next_conduction_band_of_its_spin_eV": 0.99, "distance_to_the_conduction_bottom_of_the_other_spin_eV": 1.02, "hole_mass_mₑ": "over 50", "hole_masses_by_direction_mₑ": {"at 2° from a": 23, "at 13° from [01−1]": "over 50", "at 23° from [1−1−1]": "over 50"}, "hole_density_of_states_mass_mₑ": 9.5, "effective_density_of_valence_states_at_300_K_per_cm3": 7.4e+20, "valence_top_at": "zone-boundary point k = (0.5, 0.5, 0)", "distance_to_the_next_valence_band_of_its_spin_eV": 0.44, "distance_to_the_valence_top_of_the_other_spin_eV": 0.25}, "ground_state": {"method": "r²SCAN+rVV10", "program": "dft", "energy_above_hull_meV_per_atom": 198, "magnetic_order": "ferromagnetic", "kind_of_order_is_decided_in_this_method": false}, "notes_on_the_results": {"notes": ["Electrons, whose edge lies at Γ: 70 mₑ at 22° from a, 94 at 7° from [1−11] and 680 at 26° from [1−10], with a harmonic mean of 110. Their density-of-states mass, that of one band with both spins which would hold as many carriers as all their valleys do, is 12.0 mₑ. At the edge's own wavevector, the next band of its spin lies 1.09 eV higher. Among the states within 0.1 eV of the edge, that vertical distance falls to about 0.99 eV. The other spin's edge lies about 1.02 eV higher.", "Holes, whose edge lies at the zone-boundary point k = (0.5, 0.5, 0): 22.7 mₑ at 2° from a, 160 at 13° from [01−1] and 460 at 23° from [1−1−1], with a harmonic mean of 57. Their density-of-states mass, that of one band with both spins which would hold as many carriers as all their valleys do, is 9.52 mₑ. At the edge's own wavevector, the next band of its spin lies 0.46 eV lower. Among the states within 0.1 eV of the edge, that vertical distance falls to about 0.44 eV. The other spin's edge lies about 0.25 eV lower.", "HSE06 puts the conduction bottom at zone-boundary point k = (0.5, 0, 0), so the electrons' masses may differ from these.", "The gap of these bands, 1.78 eV, is well under HSE06's, 3.83, but HSE06 can overstate the gaps of such compounds, so either may be the nearer.", "The remaining notes are on the crystal's structure and ground state.", "Its volume ends 8% smaller than in the measured structure from which it began. The calculation leaves out thermal and zero-point expansion.", "The magnetic order is undecided, since the lowest states are too close to rank with confidence."], "on_the_method": {"known_error": "We have no test on magnets or on crystals of molecules or on bands as narrow as its electrons' and holes', whose masses depend strongly on the functional, and whose real carriers often hop as small polarons."}}, "run_times": {"this_property": ["r²SCAN+rVV10 single point with band energies, 4 runs (55 atoms, 96 k-points, spin-polarised): from 41 s (bands at 62 k-points) to 2.4 min (bands at 320 k-points) on 16 vCPUs, summing to 6.3 min.", "BoltzTraP2, band interpolation and Boltzmann transport (55 atoms, 4 bands, 62 irreducible k-points): 3 s on 4 vCPUs (AMD EPYC).", "Together these used 1.7 vCPU-hours."]}}